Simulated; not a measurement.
{"formula": "Pb3(SeO3)2Cl2", "space_group": "C2/c", "property": "spin–orbit splittings at the band edges", "method": {"name": "r²SCAN with spin–orbit coupling", "program": "dft", "known_error": "In our tests on 11 semiconductors with no atom heavier than tellurium, r²SCAN's split-off energies were typically 5% under the measured ones (in Carrier and Wei, arXiv:cond-mat/0403409), while its gaps are usually too narrow, and its spin splittings have had only one test against measurement (Sakano et al., arXiv:1205.3005)."}, "notes": ["The bands, and so the gap, were made self-consistent with spin–orbit coupling, with no atom moved.", "The crystal has an inversion, which with time reversal keeps every level twofold, so no band's spins are split.", "Coordinates of k are in the reciprocal axes of the conventional cell.", "The remaining notes are on the crystal's structure and ground state.", "The gap in r²SCAN is typically 20 to 30% too narrow, by our tests.", "With spin–orbit coupling a gap in r²SCAN is usually too narrow, so it needn't be nearer the real one than the gap without."], "values": {"r²SCAN_gap_without_the_coupling_eV": 3.47, "r²SCAN_gap_with_the_coupling_eV": 3.11, "valence_top_at": "zone-boundary point k = (1, 0, 0)", "conduction_bottom_at": "zone-boundary point k = (1, 0, 0)", "valence_spin_splitting_meV": 0, "valence_spin_splitting_coefficient_α_eV_Å": 0, "conduction_spin_splitting_meV": 0, "conduction_spin_splitting_coefficient_α_eV_Å": 0}, "structure": {"cell": {"a": 13.457, "b": 5.619, "c": 13.134, "beta": 94.58}, "sites": [["Pb", "4e", 0, 0.0568, 0.25], ["Pb", "8f", 0.208, 0.4878, 0.8579], ["Se", "8f", 0.1045, 0.4986, 0.1162], ["Cl", "8f", 0.1493, 0.0176, 0.9361], ["O", "8f", 0.0154, 0.444, 0.3661], ["O", "8f", 0.1382, 0.2675, 0.6957], ["O", "8f", 0.1576, 0.2741, 0.1946]], "relaxed_in": "r²SCAN", "starting_structure": "a measured one from the Crystallography Open Database"}, "ground_state": {"method": "r²SCAN", "program": "dft", "energy_above_hull_meV_per_atom": 0, "magnetic_order": "none"}, "notes_on_the_results": {"notes": ["Without the coupling, neither edge is a threefold level that lies clear of the other bands, so no split-off energy is given."]}, "run_times": {"this_property": ["r²SCAN+SOC single point with band energies (26 atoms, 24 k-points, with a search for the band edges over many further k-points): 26 s on 16 vCPUs (AMD EPYC)."]}}